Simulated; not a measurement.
{"formula": "AgCu2AsS4", "space_group": "I-42m", "property": "refractive index and optical absorption", "method": {"name": "r²SCAN by independent particles, moved to HSE06's gap, without excitons, local fields, phonons or spin–orbit coupling", "program": "dft", "known_error": "In our tests on 54 crystals with direct gaps over 1.2 eV, it missed the refractive index measured below the gap by 3% on average, while Abbe numbers were about a quarter too high, and absorption near the edge was often only half the measured."}, "notes": ["The onsets share the error of HSE06's gap. In our tests on 80 compounds of Cu or Ag, HSE06 missed the measured gap by 0.35 eV on average, and was usually too narrow.", "The remaining notes are on the crystal's structure and ground state.", "r²SCAN puts Cu's and Ag's filled d levels too high, so such a compound's gap is typically 0.6 to 1.1 eV too narrow, and can close."], "caution": "Some of these results are doubtful; see the notes after them.", "values": {"refractive_index_at_long_wavelengths": 3.12, "electronic_permittivity": 9.73, "refractive_index_at_589_nm": 3.91, "refractive_index_at_589_nm_by_polarisation": {"across c": 3.79, "along c": 4.14}, "birefringence_at_long_wavelengths": 0.14, "birefringence_at_589_nm": 0.346, "abbe_number": null, "onset_of_direct_absorption_at_1_per_μm_eV": 1.26, "onset_above_band_gap_eV": 0.05, "onset_of_direct_absorption_at_10_per_μm_eV": 1.82, "direct_absorption_at_589_nm_per_μm": 44, "efficiency_of_an_ideal_solar_cell_0.5_μm_thick_by_direct_absorption_percent": 31.5}, "structure": {"cell": {"a": 5.531, "c": 10.167}, "sites": [["Ag", "2a", 0, 0, 0], ["Cu", "4d", 0, 0.5, 0.25], ["As", "2b", 0, 0, 0.5], ["S", "8i", 0.2264, 0.2264, 0.3661]], "relaxed_in": "r²SCAN", "starting_structure": "a calculated one from the Alexandria database"}, "ground_state": {"method": "r²SCAN", "program": "dft", "energy_above_hull_meV_per_atom": 21, "magnetic_order": "none"}, "notes_on_the_results": {"notes": ["Every transition is moved up by 0.80 eV, which makes the least direct gap 1.21 eV, as in HSE06. That is also its band gap.", "The transition across r²SCAN's least direct gap, at Γ, is allowed: its Kane energy 2|p|²/m is 1.5 eV, as a mean over polarisations (0.00 across c and 4.5 along c). Another strong transition lies only 0.12 eV higher, and isn't counted.", "Some polarisation reaches 1 per μm at 1.21 eV, and at 1.34 eV all of them do, a spread of 0.13 eV. By axis, it is first reached at 1.34 eV across c and 1.21 eV along c.", "Up to 8 eV, the mean ε₂, smoothed, has peaks of 12 at 2.1 eV and 10 at 4.0 eV.", "Light of 589 nm lies above the direct gap, so the index there is the real part of a complex one, which we haven't tested and which can change fast with the wavelength. The mean index doesn't rise from 656 nm to 486, where it is 3.96 and 2.45, so it has no Abbe number.", "Sunlight (AM1.5G) offers 39.7 mA/cm² above the band gap of 1.21 eV, of which a film 500 nm thick on a mirror, with no reflection at its front, absorbs 37.5. With only the radiative loss of a perfect absorber with that gap, a film's efficiency would be 31.5%. That is as uncertain as the absorption near the edge.", "The shift exceeds the gap that it corrects, so the strength of the absorption near the edge is uncertain. Local fields, which are strong in a molecule or a molecular ion, would lower the index most along its bonds, and can halve the birefringence."]}, "run_times": {"this_property": ["HSE06 single point with band energies (8 atoms, 5×5×5 k-mesh, bands at 1 k-point): 29 s on 16 vCPUs (AMD EPYC).", "r²SCAN single point with independent-particle optics, 2 runs (8 atoms, 200 k-points): 9 s (1 k-point for the optics, 11 empty bands) and 1.9 min (31 empty bands) on 4 vCPUs (AMD EPYC).", "Together these used 16 vCPU-minutes."]}}